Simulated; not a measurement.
{"formula": "Cs2CuCl4", "space_group": "Pnma", "property": "a calculation that gave no result", "of": {"calculation": "magnetocrystalline anisotropy", "settings": {"functional": "r2SCAN", "self-consistent": false}}, "method": {"name": "magnetocrystalline anisotropy, for the crystal as relaxed in r²SCAN+U+rVV10 (U = 3 eV on Cu)", "program": "dft"}, "notes": ["The remaining notes are on the crystal's structure and ground state.", "A real form can lie above another if it is made at high pressure or temperature. DFT can also misrank two forms, as r²SCAN puts rutile above anatase, and hcp Co above bcc.", "In our tests on five chlorides and bromides, the gap in r²SCAN with a U was up to 1.5 eV too narrow.", "r²SCAN+U+rVV10 can choose the wrong magnetic order, or give one to a crystal that really has none."], "caution": "The crystal's structure or ground state is in some doubt; see the notes after the results.", "structure": {"cell": {"a": 9.674, "b": 7.489, "c": 12.217}, "sites": [["Cs", "4c", 0.0078, 0.25, 0.17], ["Cs", "4c", 0.1319, 0.25, 0.6055], ["Cu", "4c", 0.2309, 0.25, 0.9189], ["Cl", "4c", 0.0029, 0.25, 0.8789], ["Cl", "4c", 0.3481, 0.25, 0.0776], ["Cl", "8d", 0.2053, 0.0165, 0.3563]], "relaxed_in": "r²SCAN+U+rVV10 (U = 3 eV on Cu)", "starting_structure": "a measured one from the Crystallography Open Database"}, "ground_state": {"method": "r²SCAN+U+rVV10", "program": "dft", "energy_above_hull_meV_per_atom": 11, "magnetic_order": "ferrimagnetic", "kind_of_order_is_decided_in_this_method": false}, "notes_on_the_results": {"notes": ["The anisotropy is not settled, since second variation couldn't be solved, and self-consistent runs alone aren't made for an order of so low a symmetry. The finest k-mesh has 24 points, with a smearing of 0.05 eV.", "The remaining notes are on the crystal's structure and ground state.", "The crystal lies 11 meV per atom above another structure of this formula, one built by analogy in space group Cmce.", "The magnetic order is undecided, since the lowest states are too close to rank with confidence.", "The gap depends on the order: in r²SCAN+U+rVV10 and on the same k-points, another state, with opposed spins and no net moment, has a gap that is 0.13 eV wider."]}, "run_times": {"this_calculation": ["r²SCAN single point with force-theorem magnetic anisotropy, stopped by an error (28 atoms, 12 k-points, spin-polarised): 4.0 min on 16 vCPUs (AMD EPYC).", "r²SCAN single point, 2 runs (28 atoms, spin-polarised): 53 s (12 k-points) and 92 s (24 k-points) on 16 vCPUs (AMD EPYC).", "pymatgen, Ewald sums of magnetic dipoles: 1 s on 4 vCPUs (AMD EPYC).", "Together these used 1.7 vCPU-hours."]}}